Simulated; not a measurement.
{"formula": "Y2RuGa3", "space_group": "R-3m", "property": "Mössbauer parameters", "of": {"nucleus": "99Ru"}, "method": {"name": "r²SCAN", "program": "dft", "known_error": "In our tests its isomer shifts missed 11 measured ones by 0.06 mm/s on average, of a range of 1.9."}, "notes": ["The parameters are for atoms at rest. Velocities are for the γ ray of 89.4 keV. The coupling is eQVzz, for the excited level's tabulated quadrupole moment Q of +231 mb (Stone, IAEA, INDC(NDS)-0833, 2021).", "The isomer shift is against Ru metal, from the density at the nucleus by a straight line that is fitted to the measured shifts of 11 sites. Four of those are complex ions, which we calculated in salts of our own choice. We haven't compared this nucleus's calculated couplings with measured ones."], "values": {"sites": {"Ru": {"isomer_shift_mm_per_s": -0.45, "quadrupole_coupling_mm_per_s": 0.4, "Vzz_1e21_V_per_m2": 5.17, "asymmetry": 0, "Vzz_axis": "along c"}}}, "structure": {"cell": {"a": 5.425, "c": 13.077}, "sites": [["Y", "6c", 0, 0, 0.3735], ["Ru", "3a", 0, 0, 0], ["Ga", "9d", 0.5, 0, 0.5]], "relaxed_in": "r²SCAN", "starting_structure": "a calculated one from the Alexandria database"}, "ground_state": {"method": "r²SCAN", "program": "dft", "energy_above_hull_meV_per_atom": 67, "magnetic_order": "none"}, "notes_on_the_results": {"notes": ["By Löwdin's projections, Ru's d orbitals hold 7.46 electrons, and dxy + dx²−y² − (dxz + dyz)/2 − dz² is +0.19, with z along the axis of Vzz. These counts move charge from anions to cations, so they compare only between sites with like neighbours, and to about 0.03 electron. A positive imbalance makes Vzz more positive, but uneven p orbitals, which aren't counted, often outweigh it.", "The remaining notes are on the crystal's structure and ground state.", "The crystal lies 67 meV per atom above another structure of this formula, one from Alexandria in space group P6_3/mmc."]}, "run_times": {"this_property": ["r²SCAN single point with electric field gradients (6 atoms, 15×15×15 k-mesh): 14 s on 16 vCPUs (Intel Xeon).", "r²SCAN single point with electric field gradients (6 atoms, 12×12×12 k-mesh): 45 s on 4 vCPUs (Intel Xeon).", "r²SCAN single point (6 atoms, 9×9×9 k-mesh): 27 s on 4 vCPUs (Intel Xeon).", "Together these used 8.5 vCPU-minutes."]}}